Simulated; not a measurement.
{"formula": "SmScO3", "space_group": "Pnma", "property": "the elastic constants, and the bulk, shear and Young's moduli", "method": {"name": "small strains, starting from the crystal as relaxed in BLYP", "program": "our DFT code", "run_in": "BLYP", "as_run": ["Our DFT code strained the relaxed crystal, in BLYP."], "in_general": "The cell is strained slightly along each independent direction, its atoms are relaxed, and the elastic constants are read from the stresses, in the ground state's own method and magnetic order. The moduli are Hill's means for a dense polycrystal at 0 K. They say how a perfect crystal gives at first, and nothing of when it yields or breaks. Our DFT code, VASP or ABINIT gives the forces and stresses, and our own scripts fit the constants to them. Outside our DFT code they also relax the atoms, and they correct VASP's stress for its cutoff.", "caveats": ["Our PAW files hold the 4f electrons of Sm in the core, as those of a trivalent ion, so its 4f moments and levels are left out unless a method treats that shell by name."]}, "notes": ["Our DFT code strained the relaxed crystal, in BLYP."], "values": {"bulk_modulus_in_GPa": 153, "shear_modulus_in_GPa": 79, "Young's_modulus_in_GPa": 201}, "structure": {"cell": {"a": 5.856, "b": 8.123, "c": 5.596}, "sites": [["Sm", "4c", 0.0588, 0.25, 0.4823], ["Sc", "4a", 0, 0, 0], ["O", "4c", 0.4521, 0.25, 0.6186], ["O", "8d", 0.1979, 0.5625, 0.6965]], "relaxed_in": "BLYP", "starting_structure": "a measured one from the Crystallography Open Database"}, "notes_on_the_results": {"notes": ["Elastic constants in GPa (atoms relaxed under strains of about 1%, x along a and y in the plane of a and b): C₁₁ = 281, C₁₂ = 106, C₁₃ = 108, C₂₂ = 211, C₂₃ = 98.7, C₃₃ = 270, C₄₄ = 78.7, C₅₅ = 73.3, C₆₆ = 95.6.", "A polycrystal, by Hill's mean: bulk modulus 153 GPa, shear modulus 78.6 GPa, Young's modulus 201 GPa, Poisson's ratio 0.28."]}, "run_times": {"this_calculation": ["Our DFT code, BLYP relaxation in a fixed cell for the elastic constants, 7 runs (20 atoms, 72 k-points): from 11 s to 20 s (both of those: 5 steps) on 16 vCPUs, summing to 1.8 min."]}}